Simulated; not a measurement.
{"formula": "Lu2CoB6", "space_group": "Pbam", "property": "relaxed structure and formation energy", "method": {"name": "r²SCAN", "program": "dft", "known_error": "On magnetic metals in our tests, it missed measured formation enthalpies by 0.08 eV per atom and volumes by 2% on average. Its competing phases and elements may have used any of our builds. Put on one zero, their energies agreed within 0.13 meV per atom in nine of ten, but about one magnetic run in fifty ended in another state."}, "notes": ["A learned potential took the relaxation's first steps, and DFT finished it. No distortion of lower symmetry was looked for, except any that an order of spins or orbitals brings, so the crystal may be unstable against one.", "The hull is built from a list of measured and predicted phases of these elements, in the same method. Most of those were relaxed by a learned potential and then loosely by DFT, which in a few left the potential's cell as it was.", "In our tests the cohesive energies of 22 transition metals missed by 0.4 eV per atom on average, and a compound carries its elements' errors in proportion.", "The states at the Fermi level are averaged over about 0.1 eV.", "A label such as Lu1 counts that element's sites, in the structure's order.", "The formation energy is relative to hcp Lu (ferromagnetic in r²SCAN, unlike the real metal; the moments lower that metal by about 25 meV per Lu atom), ferromagnetic fcc Co (lower in r²SCAN than its usual form) and α-rhombohedral B.", "Our list of phases has no other structure of this formula, so none was compared.", "r²SCAN puts the magnetic metals Cr, Fe and Co too low in energy beside many of their compounds, so one that has been made can seem unstable, most of all where that element is among its competing phases. In our tests, the formation energies of CoSb, Co₂P, Zr₂Co, HfCo₂, FeGe, FeSi and Cr₃Si lay about 0.1 to 0.2 eV per atom above measured ones, but those of Pt's alloys with Cr or Fe (CrPt₃, FePt, FePt₃ and Fe₃Pt) lay about as far below.", "r²SCAN can give a metal moments that are too large, or that the real one lacks, and can choose the wrong order."], "structure": {"cell": {"a": 8.957, "b": 11.308, "c": 3.481}, "sites": [["Lu", "4g", 0.0566, 0.1299, 0], ["Lu", "4g", 0.1757, 0.415, 0], ["Co", "4g", 0.14, 0.6798, 0], ["B", "4h", 0.0154, 0.2888, 0.5], ["B", "4h", 0.0531, 0.5662, 0.5], ["B", "4h", 0.1058, 0.9714, 0.5], ["B", "4h", 0.1338, 0.8162, 0.5], ["B", "4h", 0.2066, 0.2369, 0.5], ["B", "4h", 0.2524, 0.0818, 0.5]], "relaxed_in": "r²SCAN", "before_relaxation": {"source": "a measured one from the Crystallography Open Database", "space_group": "Pbam", "cell": {"a": 8.99, "b": 11.312, "c": 3.494}, "sites": [["Lu", "4g", 0.063, 0.127, 0], ["Lu", "4g", 0.174, 0.418, 0], ["Co", "4g", 0.134, 0.683, 0], ["B", "4h", 0.02, 0.29, 0.5], ["B", "4h", 0.05, 0.56, 0.5], ["B", "4h", 0.11, 0.97, 0.5], ["B", "4h", 0.14, 0.81, 0.5], ["B", "4h", 0.2, 0.24, 0.5], ["B", "4h", 0.25, 0.075, 0.5]]}}, "values": {"formation_energy_eV_per_atom": -0.688, "energy_above_hull_meV_per_atom": 0, "cohesive_energy_eV_per_atom": 6.3, "band_gap_eV": 0.0, "states_at_fermi_level_per_eV_per_atom": 0.21, "unenhanced_sommerfeld_coefficient_mJ_per_K2_per_mol_of_atoms": 0.48, "density_g_per_cm3": 8.93, "volume_Å3_per_atom": 9.79, "magnetic_order": "ferromagnetic", "kind_of_order_is_decided_in_this_method": true, "net_moment_μB_per_formula_unit": 1.25, "dimensions_of_bonding": 3, "is_polar": false, "nearest_neighbours_Å": {"B–B": 1.69, "Co–B": 2.26, "Lu–B": 2.51}, "neighbours": {"Lu1": "12 B (4 at 2.51, 4 at 2.53 and 4 at 2.54 Å), 2 Co at 2.78 Å and 6 Lu at 3.11 to 3.48 Å", "Lu2": "14 B at 2.65 to 2.70 Å, 3 Co (1 at 3.01, 1 at 3.02 and 1 at 3.13 Å) and 5 Lu at 3.40 to 3.48 Å", "Co": "10 B at 2.26 to 2.33 Å and 5 Lu at 2.78 to 3.13 Å", "B1, B2 and B5": "3 B at 1.69 to 1.81 Å, 2 Co at 2.26 to 2.31 Å and 4 Lu at 2.51 to 2.70 Å", "B3": "3 B (1 at 1.77, 1 at 1.81 and 1 at 2.00 Å) and 6 Lu (4 at 2.54 and 2 at 2.70 Å)", "B4": "3 B (1 at 1.69, 1 at 1.77 and 1 at 1.79 Å), 2 Co at 2.33 Å and 4 Lu (2 at 2.51 and 2 at 2.68 Å)", "B6": "3 B (1 at 1.75, 1 at 1.80 and 1 at 1.81 Å), 2 Co at 2.28 Å and 4 Lu (2 at 2.53 and 2 at 2.65 Å)"}, "shortest_distances_of_other_pairs_Å": {"Co–Co": 3.48}, "lowest_mixture_of_other_formulas": [{"formula": "LuCoB4", "space_group": "Pbam", "share_of_atoms": 0.667, "formation_energy_eV_per_atom": -0.631, "structure_is_from": "the Materials Project"}, {"formula": "LuB2", "space_group": "P6/mmm", "share_of_atoms": 0.333, "formation_energy_eV_per_atom": -0.769, "structure_is_from": "the Materials Project"}], "energy_above_that_mixture_meV_per_atom": -11}, "measured": ["Measured at an unlisted temperature: a = 8.990 Å, b = 11.312 Å and c = 3.494 Å (Izvestiya Akademii Nauk SSSR, Neorganicheskie Materialy 24, 1270, 1988; COD 1511577). The relaxed volume is 0.8% smaller. In the measured cell, the relaxed fractional coordinates put every atom within 0.09 Å of its measured place.", "Measured: volume 9.87 Å³/atom (diffraction)."], "notes_on_the_results": {"notes": ["The relaxed crystal is itself among the listed phases, one from the Materials Project, and the Materials Project or the COD lists a sample in its space group."]}, "run_times": {"relaxation_and_ground_state": ["The learned potential PET-OMat, first guess at the structure, which DFT may not use (36 atoms): 12 s on 4 vCPUs (AMD EPYC).", "r²SCAN single point, 6 runs (36 atoms): from 35 s (32 k-points, spin-polarised) to 5.8 min (252 k-points, spin-polarised) on 4 vCPUs, summing to 14 min.", "r²SCAN single point, 7 runs (spin-polarised): from 28 s (36 atoms, 144 k-points, light settings) to 1.9 min (144 atoms, 36 k-points, light settings) on 16 vCPUs, summing to 6.2 min.", "r²SCAN single point, 8 runs (spin-polarised): from 4 s (36 atoms, 240 k-points) to 6 s (72 atoms, 126 k-points) on one H100 GPU, summing to 36 s.", "r²SCAN relaxation, 3 runs (spin-polarised): from 70 s (36 atoms, 126 k-points, 6 steps) to 7.2 min (72 atoms, 72 k-points, 5 steps) on 16 vCPUs (Intel Xeon), summing to 13 min.", "r²SCAN single point with band energies (36 atoms, 252 k-points, bands at 137 k-points, spin-polarised): 65 s on 16 vCPUs (AMD EPYC).", "Together these used 6.4 vCPU-hours and 36 s of an H100."]}}